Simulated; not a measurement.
{"formula": "Na5Fe3F14", "space_group": "P2_1/c", "property": "relaxed structure and formation energy", "method": {"name": "r²SCAN+U (U = 2.5 eV on Fe)", "program": "dft", "known_error": "On oxides and halides with a U in our tests, it missed measured formation enthalpies by 0.03 eV per atom and volumes by 1% on average. Its competing phases and elements may have used any of our builds. Put on one zero, their energies agreed within 0.13 meV per atom in nine of ten, but about one magnetic run in fifty ended in another state."}, "notes": ["A learned potential took the relaxation's first steps, and DFT finished it. No distortion of lower symmetry was looked for, except any that an order of spins or orbitals brings, so the crystal may be unstable against one.", "The hull is built from a list of measured and predicted phases of these elements, in the same method. Most of those were relaxed by a learned potential and then loosely by DFT, which in a few left the potential's cell as it was.", "The energies of the metals with a U, and of O₂, F₂ and Cl₂, each have a shift that is fitted to measured formation enthalpies.", "In our tests on fluorides of Cr and Co, the method favoured the metal's higher valence by about 0.2 eV per metal atom, which bears on the energy above the hull.", "A label such as Na1 counts that element's sites, in the structure's order.", "The formation energy is relative to bcc Na, Fe's fitted energy and F₂'s fitted energy.", "Our list of phases has no other structure of this formula, so none was compared.", "In our tests on five chlorides and bromides, the gap in r²SCAN with a U was up to 1.5 eV too narrow. We have tested no fluoride, whose gap may be several eV too narrow.", "r²SCAN+U can choose the wrong magnetic order, or give one to a crystal that really has none."], "caution": "Some of these results are doubtful; see the notes after them.", "structure": {"cell": {"a": 7.385, "b": 7.293, "c": 12.623, "beta": 124.91}, "sites": [["Na", "2a", 0, 0, 0], ["Na", "4e", 0.0086, 0.2403, 0.735], ["Na", "4e", 0.4942, 0.6913, 0.2517], ["Fe", "2b", 0.5, 0, 0], ["Fe", "2c", 0, 0, 0.5], ["Fe", "2d", 0.5, 0, 0.5], ["F", "4e", 0.1145, 0.6557, 0.1479], ["F", "4e", 0.1455, 0.2138, 0.6063], ["F", "4e", 0.1811, 0.005, 0.8832], ["F", "4e", 0.2525, 0.5789, 0.0007], ["F", "4e", 0.3052, 0.0601, 0.3224], ["F", "4e", 0.4556, 0.5688, 0.6308], ["F", "4e", 0.4927, 0.2524, 0.0551]], "relaxed_in": "r²SCAN+U (U = 2.5 eV on Fe)", "before_relaxation": {"source": "a measured one from the Crystallography Open Database", "space_group": "P2_1/c", "cell": {"a": 7.402, "b": 7.342, "c": 12.709, "beta": 124.82}, "sites": [["Na", "2a", 0, 0, 0], ["Na", "4e", 0.0018, 0.2418, 0.7387], ["Na", "4e", 0.4925, 0.7051, 0.254], ["Fe", "2b", 0.5, 0, 0], ["Fe", "2c", 0, 0, 0.5], ["Fe", "2d", 0.5, 0, 0.5], ["F", "4e", 0.1171, 0.6673, 0.1405], ["F", "4e", 0.1484, 0.2063, 0.6101], ["F", "4e", 0.1971, 0.0046, 0.8841], ["F", "4e", 0.2629, 0.5652, 0.0049], ["F", "4e", 0.3245, 0.0556, 0.3288], ["F", "4e", 0.4561, 0.5696, 0.6261], ["F", "4e", 0.4943, 0.2483, 0.0458]]}}, "values": {"formation_energy_eV_per_atom": -2.834, "energy_above_hull_meV_per_atom": 9, "band_gap_eV": 3.34, "gap_is_direct": true, "least_direct_gap_eV": 3.34, "density_g_per_cm3": 3.27, "volume_Å3_per_atom": 12.67, "magnetic_order": "ferrimagnetic", "kind_of_order_is_decided_in_this_method": false, "net_moment_μB_per_formula_unit": 5.0, "dimensions_of_bonding": 3, "is_polar": false, "nearest_neighbours_Å": {"Fe–F": 1.9, "Na–F": 2.23}, "neighbours": {"Na1": "8 F (4 at 2.38 to 2.49 and 4 at 2.82 to 2.95 Å) [distorted NaF₈ cube; 2 more F at 3.37 Å]", "Na2": "7 F (5 at 2.26 to 2.36 and 2 at 2.72 to 2.96 Å) [1 more F at 3.13 Å]", "Na3": "7 F (6 at 2.23 to 2.43 and 1 at 2.73 Å)", "Fe1 and Fe2": "6 F at 1.92 to 1.98 Å [FeF₆ octahedron, angles 84 to 96°]", "Fe3": "6 F (2 at 1.90, 2 at 1.92 and 2 at 1.95 Å) [FeF₆ octahedron, angles 87 to 93°]", "F1, F5 and F6": "1 Fe at 1.90 to 1.93 Å and 3 Na (2 at 2.23 to 2.36 and 1 at 2.82 to 2.96 Å)", "F2 and F3": "1 Fe at 1.93 to 1.94 Å and 3 Na at 2.30 to 2.49 Å", "F4": "2 Fe at 1.92 and 1.95 Å (145° apart) and 2 Na at 2.72 and 2.73 Å", "F7": "2 Fe at 1.95 and 1.98 Å (137° apart) and 1 Na at 2.43 Å"}, "shortest_distances_of_other_pairs_Å": {"Na–Fe": 3.41, "Na–Na": 3.49, "Fe–Fe": 3.65}, "lowest_mixture_of_other_formulas": [{"formula": "NaFeF4", "space_group": "P2_1/c", "share_of_atoms": 0.545, "formation_energy_eV_per_atom": -2.792, "structure_is_from": "the Materials Project"}, {"formula": "Na3FeF6", "space_group": "P2_1/c", "share_of_atoms": 0.455, "formation_energy_eV_per_atom": -2.903}], "energy_above_that_mixture_meV_per_atom": 9}, "measured": ["Measured at an unlisted temperature: a = 7.402 Å, b = 7.342 Å, c = 12.709 Å and β = 124.82° (Powder Diffraction, 2003; COD 1507764). The relaxed volume is 1.7% smaller. In the measured cell, the relaxed fractional coordinates put every atom within 0.14 Å of its measured place. One Fe atom's 6 nearest F in the measured crystal lie at a mean of 1.88 Å, and in the relaxed one the same atoms lie at a mean of 1.95 Å. Either the calculation or the measurement may be at fault, since published coordinates are often much less sure than the cell.", "Measured on Na5Fe3F14 (high-temperature phase): density 3260 kg/m³.", "Measured on Na5Fe3F14 (chiolite): saturation moment per atom 0.226 μB (4.2 K).", "Measured: volume 12.89 Å³/atom (293 K, diffraction)."], "notes_on_the_results": {"notes": ["Through its 8 F, Na1 shares edges with 8 Na and 4 Fe. Through its 7 F, Na2 shares edges with 5 Na and 2 Fe, and corners with 3 Na and 4 Fe. Through its 7 F, Na3 shares edges with 3 Na and 3 Fe, and corners with 5 Na and 3 Fe. Through its 6 F, Fe1 shares edges with 4 Na, and corners with 6 Na and 2 Fe (Fe–F–Fe 137°). Through its 6 F, Fe2 shares edges with 6 Na, and corners with 4 Na and 2 Fe (Fe–F–Fe 145°). Through its 6 F, Fe3 shares edges with 4 Na, and corners with 4 Na and 4 Fe (Fe–F–Fe 137 to 145°).", "The relaxed crystal is itself among the listed phases, one from the Materials Project, and the Materials Project or the COD lists a sample in its space group.", "The magnetic order is undecided, since the lowest states are too close to rank with confidence.", "Occupations of the d shells' natural orbitals, out of 1 for each spin, with U = 2.5 eV on Fe: Fe1, majority 0.99 × 5 and minority 0.22, 0.18, 0.09, 0.07 × 2; Fe2, majority 1.00, 0.99 × 4 and minority 0.22, 0.19, 0.09, 0.08, 0.07; Fe3, majority 0.99 × 5 and minority 0.23, 0.19, 0.09 × 2, 0.07.", "The band gap is direct, at the zone-boundary point k = (0.5, 0.5, −0.5). Both edges of the gap belong to the majority spin. Here k is in the reciprocal axes of the conventional cell."]}, "run_times": {"relaxation_and_ground_state": ["The learned potential PET-OMat, first guess at the structure, which DFT may not use (44 atoms): 10 s on 4 vCPUs (AMD EPYC).", "r²SCAN+U single point, 53 runs (spin-polarised): from 10 s (44 atoms, 18 k-points, light settings) to 2.2 min (88 atoms, 36 k-points) on 16 vCPUs, summing to 21 min.", "r²SCAN+U single point (44 atoms, 18 k-points, light settings): 23 s on 4 vCPUs (AMD EPYC).", "r²SCAN+U relaxation, 3 runs (spin-polarised, 6 steps): from 27 s (44 atoms, 18 k-points) to 1.7 min (88 atoms, 12 k-points) on 16 vCPUs (AMD EPYC), summing to 2.6 min.", "r²SCAN+U single point with band energies, 2 runs (44 atoms, 72 k-points, spin-polarised): 32 s (bands at 5 k-points) and 92 s (bands at 53 k-points) on 16 vCPUs.", "Together these used 6.8 vCPU-hours."]}}